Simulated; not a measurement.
{"formula": "NaPaPuS4", "space_group": "Imma", "property": "Bader charges", "method": {"name": "r²SCAN+rVV10, with Bader's analysis of the density", "program": "our DFT code", "known_error": "In our tests on over 100 crystals, our DFT code's and VASP's mean charges of an element differed by 0.01 e in the median, and by about 0.3 e at most, in perchlorates, where our DFT code's match a calculation with all the electrons."}, "notes": ["A Bader charge is not an oxidation state: in a salt it's usually smaller, and in an alloy it also counts how the atoms share the space.", "Our own script averages the atoms' charges, and gives any maximum of the density on a bond between two like atoms of a non-metal or metalloid to those atoms.", "The values leave out spin–orbit coupling.", "The remaining notes are on the crystal's structure and ground state.", "Few compounds of Pa have been made, so a missing competing phase is likelier than usual.", "A partly filled 5f shell has several states in r²SCAN, and a calculation can end in one that is up to 0.1 eV per atom above the lowest, with another gap and another ranking of the magnetic orders.", "The ground state's moments on protactinium and plutonium are the spins alone, without the orbital moments that spin–orbit coupling brings. The real moments on protactinium and plutonium, and their order, may be quite different, or they may vanish.", "r²SCAN puts the filled 5f levels of protactinium and plutonium too high and the empty ones too low, so the real gap may be much wider than r²SCAN's.", "r²SCAN+rVV10 can choose the wrong magnetic order, or give one to a crystal that really has none."], "caution": "The crystal's structure or ground state is in some doubt; see the notes after the results.", "values": {"mean_charges_e": {"Na": 0.87, "Pa": 2.25, "Pu": 1.84, "S": -1.24}, "mean_basin_volumes_Å3": {"Na": 10.8, "Pa": 20.5, "Pu": 20.8, "S": 35.5}}, "structure": {"cell": {"a": 8.234, "b": 8.241, "c": 11.61}, "sites": [["Na", "4e", 0, 0.25, 0.63], ["Pa", "4a", 0, 0, 0], ["Pu", "4c", 0.25, 0.25, 0.25], ["S", "8h", 0, 0.0229, 0.2334], ["S", "8i", 0.2223, 0.25, 0.0078]], "relaxed_in": "r²SCAN+rVV10", "starting_structure": "a calculated one from the Alexandria database"}, "ground_state": {"method": "r²SCAN+rVV10", "program": "our DFT code", "energy_above_hull_meV_per_atom": 97, "magnetic_order": "ferromagnetic", "kind_of_order_is_decided_in_this_method": false}, "notes_on_the_results": {"notes": ["The remaining notes are on the crystal's structure and ground state.", "The magnetic order is undecided, since the lowest states are too close to rank with confidence."]}, "run_times": {"this_property": ["Our DFT code, r²SCAN+rVV10 single point with Bader charges (14 atoms, 384 k-points, spin-polarised): 4.8 min on 16 vCPUs (Intel Xeon)."]}}